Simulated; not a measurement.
{"formula": "C11H11NO4S", "space_group": "P-1", "property": "orbital make-up of the electronic states", "method": {"name": "r²SCAN+rVV10, with Löwdin's projections of the states", "program": "our DFT code", "known_error": "In our tests on 61 crystals, our DFT code and VASP agreed within 0.05 eV on a centre and 1 point on a share nine times in ten, but another choice of orbitals often changes a share by 10 to 60% of itself, and typically moves a centre by 0.1 eV, or by 0.3 for an early metal's d and 0.7 for a metal's p."}, "notes": ["Our DFT code projects the states on free atoms' orbitals, made orthogonal by Löwdin's method, and our own script averages over energy, so counts and shares are approximate.", "A shell's centre is the mean energy of the middle 80% of its filled states, over all its element's atoms, and its marks are the means around their 10% and 90% points. Its count includes its share of the bonds, so a formally empty shell has one too.", "Energies are from the valence-band top, and states are counted down to −12 eV. A shell may have gaps between its marks, so its centre is a mean and needn't be a level. Weight in a distant band can pull a mark far out, and the centre too.", "The shares of the highest filled and the lowest empty state are means over any states that are degenerate with them. Those within 0.3 eV can differ, since a flatter band nearby can outweigh that state.", "The rest of the states lies in shells that aren't named, such as most elements' outer s, or in no orbital, as between the atoms.", "The remaining notes are on the crystal's structure and ground state.", "In a crystal of molecules, the gap in r²SCAN+rVV10 was typically 35 to 45% narrower than by G₀W₀ in our tests."], "caution": "Some of these results are doubtful; see the notes after them.", "values": {"filled_shells": {"C 2p": {"electrons_per_atom": 2.8, "centre_eV": -5.08, "lower_mark_eV": -9.6, "upper_mark_eV": -1.2}, "H 1s": {"electrons_per_atom": 0.6, "centre_eV": -5.53, "lower_mark_eV": -9.8, "upper_mark_eV": -3.1}, "O 2p": {"electrons_per_atom": 4.7, "centre_eV": -4.02, "lower_mark_eV": -7.9, "upper_mark_eV": -1.3}, "N 2p": {"electrons_per_atom": 3.4, "centre_eV": -4.62, "lower_mark_eV": -9.5, "upper_mark_eV": -0.6}, "S 3p": {"electrons_per_atom": 1.5, "centre_eV": -7.44, "lower_mark_eV": -10.8, "upper_mark_eV": -4.1}}, "shares_within_0.3_eV_of_the_valence_band_top_percent": {"C 2p": 52, "O 2p": 26, "N 2p": 15, "H 1s": 2, "the rest": 4}, "shares_within_0.3_eV_of_the_conduction_band_bottom_percent": {"C 2p": 73, "O 2p": 19, "H 1s": 3, "N 2p": 1, "S 3p": 1, "the rest": 3}, "shares_of_the_highest_filled_state_percent": {"C 2p": 51, "O 2p": 28, "N 2p": 15, "H 1s": 2, "the rest": 4}, "shares_of_the_lowest_empty_state_percent": {"C 2p": 73, "O 2p": 19, "H 1s": 3, "N 2p": 1, "S 3p": 1, "the rest": 3}}, "structure": {"cell": {"a": 6.749, "b": 8.266, "c": 10.356, "alpha": 71.68, "beta": 77.03, "gamma": 78.11}, "sites": [["C", "2i", 0.01, 0.1353, 0.2512], ["C", "2i", 0.2204, 0.6267, 0.4463], ["C", "2i", 0.2237, 0.6311, 0.3109], ["C", "2i", 0.2464, 0.331, 0.0993], ["C", "2i", 0.258, 0.3378, 0.9578], ["C", "2i", 0.2652, 0.1783, 0.9166], ["C", "2i", 0.2582, 0.478, 0.1332], ["C", "2i", 0.2612, 0.4778, 0.2734], ["C", "2i", 0.2544, 0.4706, 0.5465], ["C", "2i", 0.2953, 0.3167, 0.5112], ["C", "2i", 0.3007, 0.3221, 0.3754], ["H", "2i", -0.0054, 0.986, 0.6679], ["H", "2i", 0.0445, 0.8747, 0.837], ["H", "2i", 0.0917, 0.7617, 0.7114], ["H", "2i", 0.1213, 0.1848, 0.8819], ["H", "2i", 0.193, 0.7463, 0.4736], ["H", "2i", 0.1958, 0.7526, 0.2331], ["H", "2i", 0.2527, 0.4696, 0.6518], ["H", "2i", 0.2692, 0.6022, 0.9473], ["H", "2i", 0.2884, 0.0604, 0.9995], ["H", "2i", 0.3252, 0.1936, 0.5867], ["H", "2i", 0.3886, 0.1755, 0.8285], ["O", "2i", 0.2652, 0.4792, 0.8659], ["O", "2i", 0.2709, 0.6271, 0.0379], ["O", "2i", 0.3029, 0.9912, 0.4363], ["O", "2i", 0.4226, 0.8769, 0.7466], ["N", "2i", 0.2234, 0.172, 0.2045], ["S", "2i", 0.3675, 0.1333, 0.3229]], "relaxed_in": "r²SCAN+rVV10", "starting_structure": "a measured one from the Crystallography Open Database"}, "ground_state": {"method": "r²SCAN+rVV10", "program": "our DFT code", "energy_above_hull_meV_per_atom": 251, "magnetic_order": "none"}, "notes_on_the_results": {"notes": ["What a shell has below the lowest energy that is counted, as in the 2s bands of N, O and F, is left out, so its count can be short. That limit may run through a band here, so the marks and centres of S 3p may depend on it."]}, "run_times": {"this_property": ["Our DFT code, r²SCAN+rVV10 single point with density of states (56 atoms, 48 k-points, 378-point k-mesh for the density of states): 1.9 min on 16 vCPUs (AMD EPYC)."]}}